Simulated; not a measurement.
{"formula": "Zn2In2S5", "space_group": "R3m", "property": "relaxed structure and ground state", "method": {"name": "SCAN", "program": "VASP 6.6.1", "in_general": "The crystal is relaxed with density functional theory in VASP, a plane-wave PAW code, using SCAN, a meta-GGA functional, with spin. DFT starts from a learned potential's guess (PET-MAD or PET-OMat) where that lies near the starting structure, and from the starting structure too where the guess goes far. A few collinear magnetic orders are tried wherever a moment survives, and the relaxation keeps the starting symmetry unless such an order lowers it. All this is at 0 K, for perfectly ordered crystals, without zero-point energy, spin–orbit coupling, a Hubbard U or long-range dispersion forces. VASP gives the energies, forces and stresses, and our own optimiser moves the atoms and the cell, with the stress corrected for the finite cutoff."}, "values": {"volume_Å3_per_atom": 21.96, "density_g_per_cm3": 4.38, "formation_energy_eV_per_atom": -0.753, "band_gap_eV": 0.26, "least_direct_gap_eV": 0.26, "magnetic_order": "none"}, "structure": {"cell": {"a": 3.871, "c": 45.683}, "sites": [["Zn", "3a", 0, 0, 0], ["Zn", "3a", 0, 0, 0.1695], ["In", "3a", 0, 0, 0.4067], ["In", "3a", 0, 0, 0.5853], ["S", "3a", 0, 0, 0.0957], ["S", "3a", 0, 0, 0.2238], ["S", "3a", 0, 0, 0.3521], ["S", "3a", 0, 0, 0.4894], ["S", "3a", 0, 0, 0.9513]], "relaxed_in": "SCAN", "starting_structure": "a calculated one from the Materials Project", "before_relaxation": {"space_group": "R3m", "cell": {"a": 3.922, "c": 46.897}, "sites": [["Zn", "3a", 0, 0, 0], ["Zn", "3a", 0, 0, 0.1711], ["In", "3a", 0, 0, 0.4051], ["In", "3a", 0, 0, 0.5868], ["S", "3a", 0, 0, 0.094], ["S", "3a", 0, 0, 0.2259], ["S", "3a", 0, 0, 0.3517], ["S", "3a", 0, 0, 0.4911], ["S", "3a", 0, 0, 0.9521]]}}, "notes_on_the_results": {"notes": ["Relaxed Zn₂In₂S₅: space group R3m, 9 atoms in the primitive cell, 21.96 Å³ per atom, 4.38 g/cm³", "Neighbours: Zn1 and Zn2 have 4 S at 2.22 to 2.48 Å [ZnS₄ tetrahedron, angles 105 to 113°]. In1 has 4 S (3 at 2.46 and 1 at 2.49 Å) [InS₄ tetrahedron, angles 104 to 115°]. In2 has 6 S (3 at 2.58 and 3 at 2.69 Å) [InS₆ octahedron, angles 85 to 97°]. S1 has 3 In at 2.46 Å. S2 and S5 have 1 Zn at 2.22 to 2.48 Å and 3 In at 2.58 to 2.69 Å. S3 has 3 Zn at 2.39 Å and 1 In at 2.49 Å. S4 has 3 Zn at 2.32 Å. The shortest Zn–Zn distance is 3.87 Å and In–In 3.87 Å.", "The strongest bonds, judged by their lengths, form layers, and the shortest contact between those is Zn–S at 3.37 Å.", "Formation energy: −0.753 eV per atom, from hcp Zn (space group P6_3/mmc), tetragonal In (space group I4/mmm) and orthorhombic S₈ (space group Fddd).", "Magnetism: no moments survive from a start with parallel spins.", "Band gap (SCAN): 0.26 eV, direct, at Γ."]}, "run_times": {"this_calculation": ["VASP, SCAN single point, 2 runs (9 atoms): 3.7 min (25 k-points, spin-polarised, light settings) and 5.2 min (128 k-points) on 4 vCPUs (AMD EPYC).", "The learned potential PET-OMat, finite-difference Hessian to precondition DFT's relaxation, 2 runs (9 atoms): 10 to 12 s each on 4 vCPUs (AMD EPYC).", "VASP, SCAN relaxation, 2 runs (9 atoms): 5.0 min (121 k-points, 3 steps) and 7.4 min (64 k-points, 5 steps) on 16 vCPUs (AMD EPYC).", "VASP, SCAN single point with band energies (9 atoms, 121 k-points, bands at 102 k-points): 5.0 min on 16 vCPUs (AMD EPYC).", "Together these used 5.3 vCPU-hours."]}}